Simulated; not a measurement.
{"formula": "Hf3ZrS8", "space_group": "R-3m", "property": "spin–orbit splittings at the band edges", "method": {"name": "r²SCAN with spin–orbit coupling", "program": "dft", "known_error": "In our tests on 11 semiconductors with no atom heavier than tellurium, r²SCAN's split-off energies were typically 5% under the measured ones (in Carrier and Wei, arXiv:cond-mat/0403409), while its gaps are usually too narrow, and its spin splittings have had only one test against measurement (Sakano et al., arXiv:1205.3005)."}, "notes": ["The bands, and so the gap, were made self-consistent with spin–orbit coupling, with no atom moved.", "The crystal has an inversion, which with time reversal keeps every level twofold, so no band's spins are split.", "Coordinates of k are in the reciprocal axes of the conventional cell.", "The remaining notes are on the crystal's structure and ground state.", "The gap in r²SCAN+rVV10 is typically 20 to 30% too narrow, by our tests."], "values": {"r²SCAN_gap_without_the_coupling_eV": 1.21, "r²SCAN_gap_with_the_coupling_eV": 1.2, "valence_top_at": "near k = (0.13, 0.12, 0)", "conduction_bottom_at": "Γ", "valence_spin_splitting_meV": 0, "valence_spin_splitting_coefficient_α_eV_Å": 0, "conduction_spin_splitting_meV": 0, "conduction_spin_splitting_coefficient_α_eV_Å": 0}, "structure": {"cell": {"a": 7.289, "c": 18.011}, "sites": [["Hf", "9d", 0.5, 0, 0.5], ["Zr", "3b", 0, 0, 0.5], ["S", "6c", 0, 0, 0.2463], ["S", "18h", 0.1653, 0.8347, 0.0868]], "relaxed_in": "r²SCAN+rVV10", "starting_structure": "a calculated one from the Alexandria database"}, "ground_state": {"method": "r²SCAN+rVV10", "program": "dft", "energy_above_hull_meV_per_atom": 8, "magnetic_order": "none"}, "notes_on_the_results": {"notes": ["Without the coupling, the conduction edge at Γ has three levels within 38 meV. With it, the second pair of levels there lies 1.9 meV higher than the first, and the third 48 meV higher. The closest fit to one threefold level has a split-off energy of 9.7 meV. That doesn't count as a value, since the fit misses one of the levels by 5.7 meV.", "Without the coupling, the valence edge isn't a threefold level that lies clear of the other bands, so it gets no split-off energy."]}, "run_times": {"this_property": ["r²SCAN single point, 2 runs (12 atoms): 9 s (50 k-points) and 12 s (5×5×5 k-mesh) on 4 vCPUs (AMD EPYC).", "r²SCAN single point with band energies, 2 runs (12 atoms, 50 k-points): 11 s (bands at 11 k-points) and 16 s (bands at 33 k-points) on 4 vCPUs (AMD EPYC).", "r²SCAN+SOC single point with band energies (12 atoms, 50 k-points, with a search for the band edges over many further k-points): 13 s on 16 vCPUs (AMD EPYC).", "Together these used 6.7 vCPU-minutes."]}}